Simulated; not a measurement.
{"formula": "Ti2Sn", "space_group": "I4/mmm", "property": "magnetic ground state among collinear orders", "method": {"name": "r²SCAN", "program": "dft", "known_error": "On metals with no moment on V to Ni or in an f shell in our tests, it told rightly whether a magnet has a net moment or is an antiferromagnet in 4 of 7, gave moments to 7 of 18 that have no magnetic order, and made weak magnets' moments several times too large. Its competing phases and elements may have used any of our builds. Put on one zero, their energies agreed within 0.13 meV per atom in nine of ten, but about one magnetic run in fifty ended in another state."}, "notes": ["The moments are spins alone, and a site's is that within a sphere whose radius is about 0.4 of its atom's shortest bond.", "The values with spin–orbit coupling rest on a further run, with no atom moved and the spins started along c. All the others leave it out."], "caution": "Some of these results are doubtful; see the notes after them.", "structure": {"cell": {"a": 3.47, "c": 9.144}, "sites": [["Ti", "4e", 0, 0, 0.3288], ["Sn", "2a", 0, 0, 0]], "relaxed_in": "r²SCAN", "starting_structure": "a calculated one from the Alexandria database"}, "values": {"magnetic_order": "antiferromagnetic", "kind_of_order_is_decided_in_this_method": true, "net_moment_μB_per_formula_unit": 0.0, "site_moments_μB": {"Ti": [0.58, -0.58]}, "with_spin_orbit": {"sizes_of_spin_moments_μB": {"Ti": 0.58}}, "without_it_on_the_same_k_points": {"sizes_of_spin_moments_μB": {"Ti": 0.59}}, "list_of_orders": [{"order": "the ground state's order (spins opposed in half of the Ti–Ti pairs at 2.85 Å, all at 3.08 Å and all at 5.99 Å)", "energy_meV_per_magnetic_atom": -4.2}, {"order": "spins opposed in half of the Ti–Ti pairs at 2.85 Å, all at 3.08 Å and none at 5.99 Å (0.4 μB on Ti)", "energy_meV_per_magnetic_atom": -1.7}, {"order": "spins opposed in half of the Ti–Ti pairs at 2.85 Å, none at 3.08 Å and none at 5.99 Å (0.3 μB on Ti)", "energy_meV_per_magnetic_atom": -0.9}, {"order": "spins opposed in half of the Ti–Ti pairs at 2.85 Å, none at 3.08 Å and all at 5.99 Å (0.2 μB on Ti)", "energy_meV_per_magnetic_atom": -0.1}, {"order": "parallel spins (0.1 μB on Ti)", "energy_meV_per_magnetic_atom": 0}]}, "ground_state": {"method": "r²SCAN", "program": "dft", "energy_above_hull_meV_per_atom": 45}, "notes_on_the_results": {"notes": ["By their coarse meshes of k-points, the list's energies can be several meV off.", "The crystal lies 45 meV per atom above another structure of this formula, a measured one (COD 1527932) in space group P6_3/mmc.", "Spins are opposed in half of the Ti–Ti pairs at 2.84 Å and in all at 3.13 Å. DFT often gives a metal weak moments that the real one lacks, so this one's may not be real.", "This is the lowest state found from ten collinear starts. The list's distances and energies, per Ti, are from rougher runs with fewer k-points, on the structure relaxed from parallel spins. With the two compared states relaxed and with the full k-points, this state lies 6.2 meV per Ti below parallel spins. The list leaves out the state without moments, which lies at +1.4.", "In its magnetic order, a distortion strains the crystal by up to 0.8%, which is averaged out in the structure that is given."]}}